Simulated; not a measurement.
{"formula": "CsGaBP2O8(OH)", "space_group": "P2_1/c", "property": "relaxed structure and formation energy", "method": {"name": "r²SCAN", "program": "dft", "known_error": "On oxides and halides in our tests, it missed measured formation enthalpies by 0.07 eV per atom and volumes by 1% on average. Its competing phases and elements may have used any of our builds. Put on one zero, their energies agreed within 0.13 meV per atom in nine of ten, but about one magnetic run in fifty ended in another state."}, "notes": ["The hull is built from a list of measured and predicted phases of these elements, in the same method. Most of those were relaxed by a learned potential and then loosely by DFT, which in a few left the potential's cell as it was.", "A label such as P1 counts that element's sites, in the structure's order.", "Our list of phases has no other structure of this formula, so none was compared.", "The gap in r²SCAN is typically 20 to 30% too narrow, by our tests."], "values": {"formation_energy_eV_per_atom": -2.326, "energy_above_hull_meV_per_atom": 0, "cohesive_energy_eV_per_atom": 5.28, "band_gap_eV": 5.71, "gap_is_direct": false, "least_direct_gap_eV": 5.72, "density_g_per_cm3": 3.67, "volume_Å3_per_atom": 12.7, "magnetic_order": "none", "dimensions_of_bonding": 3, "is_polar": false, "nearest_neighbours_Å": {"H–O": 0.96, "B–O": 1.46, "P–O": 1.51, "Ga–O": 1.91, "Cs–O": 3.08}, "neighbours": {"Cs": "11 O at 3.08 to 3.58 Å [1 more O at 3.89 Å]", "Ga": "6 O at 1.91 to 2.09 Å [GaO₆ octahedron, angles 83 to 99°]", "H": "1 O at 0.96 Å, facing 1 O at 2.70 Å (O–H···O 121°)", "B": "4 O (2 at 1.46, 1 at 1.48 and 1 at 1.49 Å)", "P1 and P2": "4 O at 1.51 to 1.58 Å", "O1, O2, O6 and O7": "1 P at 1.51 to 1.52 Å, 1 Ga at 1.92 to 1.97 Å (P–O–Ga 131 to 139°) and 1 Cs at 3.12 to 3.32 Å", "O3": "1 P at 1.53 Å, 1 Ga at 1.91 Å (P–O–Ga 144°) and 2 Cs at 3.18 and 3.24 Å", "O4": "1 B at 1.46 Å, 1 P at 1.58 Å (B–O–P 126°) and 2 Cs at 3.18 and 3.33 Å", "O5": "1 H at 0.96 Å, 1 B at 1.49 Å, 1 Ga at 2.09 Å (B–O–Ga 120°) and 1 Cs at 3.28 Å", "O8": "1 B at 1.46 Å, 1 P at 1.56 Å (B–O–P 134°) and 1 Cs at 3.08 Å", "O9": "1 B at 1.48 Å, 1 P at 1.56 Å (B–O–P 131°) and 1 Cs at 3.58 Å"}, "shortest_distances_of_other_pairs_Å": {"Cs–B": 3.46, "Cs–P": 3.69}, "lowest_mixture_of_other_formulas": [{"formula": "CsGaP2O7", "space_group": "P2_1/c", "share_of_atoms": 0.524, "formation_energy_eV_per_atom": -2.4, "structure_is_by_analogy": true}, {"formula": "Cs2B10O14(OH)4·H2O", "space_group": "P-1", "share_of_atoms": 0.176, "formation_energy_eV_per_atom": -2.235, "structure_is_by_analogy": true}, {"formula": "CsHB2P2O9", "space_group": "P2_1/c", "share_of_atoms": 0.143, "formation_energy_eV_per_atom": -2.375, "structure_is_from": "the Materials Project"}, {"formula": "GaPO4·H2O", "space_group": "C2/c", "share_of_atoms": 0.129, "formation_energy_eV_per_atom": -1.905, "structure_is_by_analogy": true}, {"formula": "GaPO4", "space_group": "P3_121", "share_of_atoms": 0.029, "formation_energy_eV_per_atom": -2.312, "structure_is_from": "the Materials Project"}], "energy_above_that_mixture_meV_per_atom": -25}, "measured": ["Measured at 295 K: a = 9.259 Å, b = 8.646 Å, c = 9.615 Å and β = 103.06° (Mi et al., Zeitschrift für Kristallographie - New Crystal Structures, 2003; COD 8100365). The relaxed volume is 1.6% larger. In the measured cell, the relaxed fractional coordinates put every atom but H within 0.13 Å of its measured place, and every H within 0.25 Å. A measured place of H is often rough, above all where it was found with X-rays, which hardly see H and put it too near the atom that it is bonded to.", "Measured: volume 12.50 Å³/atom (295 K, diffraction)."], "structure": {"cell": {"a": 9.361, "b": 8.685, "c": 9.655, "beta": 103.95}, "sites": [["Cs", "4e", 0.1947, 0.1147, 0.0552], ["Ga", "4e", 0.2, 0.6552, 0.9308], ["H", "4e", 0.399, 0.0546, 0.506], ["B", "4e", 0.3414, 0.0386, 0.6998], ["P", "4e", 0.0716, 0.5703, 0.2029], ["P", "4e", 0.4148, 0.7291, 0.719], ["O", "4e", 0.0739, 0.5118, 0.8069], ["O", "4e", 0.077, 0.6604, 0.0689], ["O", "4e", 0.0966, 0.6703, 0.3367], ["O", "4e", 0.1973, 0.0549, 0.7306], ["O", "4e", 0.3136, 0.0322, 0.5416], ["O", "4e", 0.343, 0.6305, 0.8132], ["O", "4e", 0.3439, 0.714, 0.5611], ["O", "4e", 0.421, 0.1788, 0.7552], ["O", "4e", 0.4233, 0.5985, 0.2661]], "relaxed_in": "r²SCAN", "before_relaxation": {"source": "a measured one from the Crystallography Open Database", "space_group": "P2_1/c", "cell": {"a": 9.259, "b": 8.646, "c": 9.615, "beta": 103.06}, "sites": [["Cs", "4e", 0.1967, 0.1129, 0.0509], ["Ga", "4e", 0.2038, 0.6544, 0.927], ["H", "4e", 0.3766, 0.0615, 0.4886], ["B", "4e", 0.3407, 0.0411, 0.6955], ["P", "4e", 0.0706, 0.5738, 0.1995], ["P", "4e", 0.4172, 0.7312, 0.7131], ["O", "4e", 0.0785, 0.5027, 0.8123], ["O", "4e", 0.0813, 0.6657, 0.0675], ["O", "4e", 0.0979, 0.6709, 0.334], ["O", "4e", 0.1923, 0.0564, 0.7231], ["O", "4e", 0.3233, 0.033, 0.5396], ["O", "4e", 0.3378, 0.6287, 0.8003], ["O", "4e", 0.3535, 0.7178, 0.5541], ["O", "4e", 0.4171, 0.1811, 0.7568], ["O", "4e", 0.4208, 0.5987, 0.2639]]}}, "notes_on_the_results": {"notes": ["DFT reaches this structure both by itself and after a learned potential has taken the relaxation's first steps. No distortion of lower symmetry was looked for, except any that an order of spins or orbitals brings, so the crystal may be unstable against one.", "Through its 6 O, Ga shares corners with 1 B and 5 P. Through its 4 O, B shares corners with 1 Ga and 3 P. Through its 4 O, P1 shares corners with 3 Ga and 1 B. Through its 4 O, P2 shares corners with 2 Ga and 2 B. That count leaves out Cs.", "The formation energy is relative to bcc Cs, α-Ga, H₂ molecules, α-rhombohedral B, black P (measured enthalpies usually start from red P or else from white P, which lies higher) and O₂ molecules.", "The relaxed crystal is itself among the listed phases, one from the Materials Project, and the Materials Project or the COD lists a sample in its space group.", "No moments survive from a start with parallel spins.", "The band gap is indirect, from the zone-boundary point k = (0.5, 0, 0) to Γ. The least direct gap lies at Γ. Here k is in the reciprocal axes of the conventional cell."]}, "run_times": {"relaxation_and_ground_state": ["The learned potential PET-MAD, first guess at the structure, which DFT may not use (60 atoms): 26 s on 4 vCPUs (AMD EPYC).", "r²SCAN single point, 3 runs (60 atoms): from 18 s (18 k-points, spin-polarised) to 21 s (60 k-points) on 16 vCPUs (AMD EPYC), summing to 59 s.", "r²SCAN relaxation, 2 runs (60 atoms): 19 s (12 k-points, 7 steps) and 25 s (18 k-points, 8 steps) on 16 vCPUs (AMD EPYC).", "r²SCAN single point with band energies, 3 runs (60 atoms, 18 k-points): from 15 s (bands at 10 k-points) to 38 s (bands at 47 k-points) on 16 vCPUs (AMD EPYC), summing to 81 s.", "Together these used 51 vCPU-minutes."]}}